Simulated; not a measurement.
{"formula": "ErAu", "space_group": "Pm-3m", "property": "relaxed structure and ground state", "method": {"name": "LDA", "program": "our DFT code", "in_general": "The crystal is relaxed with density functional theory in our DFT code, a plane-wave PAW code, using LDA, the local density approximation, with spin. DFT starts from a learned potential's guess (PET-MAD or PET-OMat) where that lies near the starting structure, and from the starting structure too where the guess goes far. A few collinear magnetic orders are tried wherever a moment survives, and the relaxation keeps the starting symmetry unless such an order lowers it. All this is at 0 K, for perfectly ordered crystals, without zero-point energy, spin–orbit coupling, a Hubbard U or long-range dispersion forces.", "caveats": ["Holding 4f in the core can leave false steps in formation energy against La and Lu, which keep it in the valence. We haven't measured them in LDA. A frozen 4f shell overstates the lanthanides' contraction. In our r²SCAN tests against measured cells, insulators' volumes were typically 2% too large with Pr or Nd and 1 to 2% too small with Dy to Tm, against 0.5% too large with Y, La or Lu.", "Its PAW files were made for PBE, and in tests two programs' LDA formation energies typically differed by 0.01 eV per atom, and by 0.02 in oxides.", "Our PAW files hold the 4f electrons of Er in the core, as those of a trivalent ion, so its 4f moments and levels are left out unless a method treats that shell by name."]}, "notes": ["Er is calculated as trivalent, with its 4f electrons held in the core, so their moment and levels are left out. Its PAW file is pslibrary's, regenerated by Quantum ESPRESSO 7.5's atomic code with an added f projector that was set by agreement with VASP.", "Holding 4f in the core can leave false steps in formation energy against La and Lu, which keep it in the valence. We haven't measured them in LDA. A frozen 4f shell overstates the lanthanides' contraction. In our r²SCAN tests against measured cells, insulators' volumes were typically 2% too large with Pr or Nd and 1 to 2% too small with Dy to Tm, against 0.5% too large with Y, La or Lu."], "structure": {"cell": {"a": 3.47}, "sites": [["Er", "1a", 0, 0, 0], ["Au", "1b", 0.5, 0.5, 0.5]], "relaxed_in": "LDA", "starting_structure": "a measured one from the Crystallography Open Database", "before_relaxation": {"space_group": "Pm-3m", "cell": {"a": 3.535}, "sites": [["Er", "1a", 0, 0, 0], ["Au", "1b", 0.5, 0.5, 0.5]]}}, "values": {"volume_Å3_per_atom": 20.89, "density_g_per_cm3": 14.48, "formation_energy_eV_per_atom": -0.919, "band_gap_eV": 0.0, "magnetic_order_without_4f_moments": "none"}, "measured": ["Measured at an unlisted temperature: a = 3.535 Å (McMasters et al., Journal of the Less Common Metals, 1971; COD 1510124). The relaxed volume is 5.4% smaller."], "notes_on_the_results": {"notes": ["Relaxed ErAu: space group Pm-3m, 2 atoms in the primitive cell, 20.89 Å³ per atom, 14.48 g/cm³", "Neighbours: Er has 8 Au at 3.00 Å and 6 Er at 3.47 Å. Au has 8 Er at 3.00 Å and 6 Au at 3.47 Å.", "Formation energy: −0.919 eV per atom, from hcp Er (space group P6_3/mmc) and fcc Au (space group Fm-3m).", "Magnetism: no moments. No lower state came from starting with parallel spins. Er's 4f moment is left out, since its 4f electrons are held in the core.", "Band gap (LDA): none, so it is a metal. The density of states at the Fermi level, averaged over about 0.1 eV, is 0.53 per eV per atom."]}, "run_times": {"this_calculation": ["Our DFT code, LDA single point, 4 runs (2 atoms): from 1 s (256 k-points, spin-polarised) to 2 s (1,372 k-points, spin-polarised, light settings) on 4 vCPUs (AMD EPYC), summing to 6 s.", "Our DFT code, LDA relaxation, 2 runs (2 atoms): 7 s (2,000 k-points, 5 steps) and 9 s (5,324 k-points, 4 steps) on 4 vCPUs (AMD EPYC).", "Our DFT code, LDA single point with band energies (2 atoms, 11×11×11 k-mesh, bands at 190 k-points): 2 s on 4 vCPUs (AMD EPYC).", "Together these used 96 vCPU-seconds."]}}